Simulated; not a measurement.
{"formula": "LaRh2Bi2", "space_group": "P4/nmm", "property": "plasma frequency and Fermi velocity", "method": {"name": "r²SCAN", "program": "The DFT code and BoltzTraP2 26.3.1", "known_error": "In our tests on 28 metals, its plasma frequencies missed the measured ones by 13% in the median and were mostly too high, most of all in the magnets Fe and FeSn, at 1.7 and 2.6 times the measured."}, "notes": ["BoltzTraP2 interpolated the bands from 594 irreducible k-points. The sums over the Fermi surface are at 300 K, without spin–orbit coupling. The plasma frequency is Drude's, unscreened. All electrons are taken to have one mean free path λ, which isn't calculated. Correlations that make electrons heavier are left out.", "These are the figures of the magnetic order that is given, and can change much with that order.", "The remaining notes are on the crystal's structure and ground state.", "The magnetic orders were compared without spin–orbit coupling, which is strong on Rh, and can change which is lowest."], "caution": "The crystal's structure or ground state is in some doubt; see the notes after the results.", "values": {"plasma_frequency_eV": 3.6, "rms_fermi_velocity_1e5_m_per_s": 4.62, "resistivity_times_mean_free_path_1e-16_ohm_m2": 18.7, "lowest_plasma_frequency_eV": 2.79, "highest_plasma_frequency_eV": 3.94, "resistivity_times_mean_free_path_along_best_axis_1e-16_ohm_m2": 15.8, "resistivity_times_mean_free_path_along_worst_axis_1e-16_ohm_m2": 29.9, "spin_polarisation_of_current_percent": 19}, "structure": {"origin_choice": 2, "cell": {"a": 4.683, "c": 10.774}, "sites": [["La", "2c", 0.25, 0.25, 0.2395], ["Rh", "2a", 0.75, 0.25, 0], ["Rh", "2c", 0.25, 0.25, 0.6267], ["Bi", "2b", 0.75, 0.25, 0.5], ["Bi", "2c", 0.25, 0.25, 0.8703]], "relaxed_in": "r²SCAN", "starting_structure": "a guess, made by putting other elements into another crystal's structure, and relaxing or resizing it with learned potentials"}, "ground_state": {"method": "r²SCAN", "program": "dft", "energy_above_hull_meV_per_atom": 26, "magnetic_order": "ferromagnetic", "kind_of_order_is_decided_in_this_method": false}, "notes_on_the_results": {"notes": ["The plasma frequency is 3.94 eV in the ab plane and 2.79 along c, with a root mean square of 3.60.", "The resistivity times λ is 15.8 × 10⁻¹⁶ Ω m² in the ab plane and 29.9 along c, with a harmonic mean of 18.7.", "The mean plasma frequency is 2.78 eV for the majority spin and 2.29 eV for the minority spin, which add in squares. In these sums the two spins have 0.27 and 0.28 states per eV and atom, with root-mean-square velocities of 5.09 and 4.12 × 10⁵ m/s. With one relaxation time, the current's spin polarisation is 19%, in favour of the majority spin.", "The remaining notes are on the crystal's structure and ground state.", "Another structure of this formula, one from Alexandria in space group P2_1/m, lies 12 meV per atom below the crystal.", "The magnetic order is undecided, since the lowest states are too close to rank with confidence. DFT often gives a metal weak moments that the real one lacks, so this one's may not be real."]}, "run_times": {"this_property": ["r²SCAN single point with band energies, 7 runs (10 atoms, 512 k-points, spin-polarised): from 19 s (bands at 40 k-points) to 52 s (bands at 594 k-points) on 16 vCPUs (AMD EPYC), summing to 4.7 min.", "BoltzTraP2, band interpolation and Boltzmann transport, 4 runs (10 atoms): from 4 s (13 bands, 40 irreducible k-points) to 7 s (14 bands, 594 irreducible k-points) on 4 vCPUs (AMD EPYC), summing to 20 s.", "Together these used 77 vCPU-minutes."]}}